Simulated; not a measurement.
{"formula": "PtAu2In2Bi2", "space_group": "C2/m", "property": "Bader charges", "method": {"name": "r²SCAN+rVV10, with Bader's analysis of the density", "program": "our DFT code", "known_error": "In our tests on over 100 crystals, our DFT code's and VASP's mean charges of an element differed by 0.01 e in the median, and by about 0.3 e at most, in perchlorates, where our DFT code's match a calculation with all the electrons."}, "notes": ["A Bader charge is not an oxidation state: in a salt it's usually smaller, and in an alloy it also counts how the atoms share the space.", "Our own script averages the atoms' charges, and gives any maximum of the density on a bond between two like atoms of a non-metal or metalloid to those atoms.", "Electrons between the atoms, as in an electride, count as an atom's unless the density has a maximum there.", "The values leave out spin–orbit coupling."], "values": {"mean_charges_e": {"Pt": -0.92, "Au": -0.69, "In": 0.75, "Bi": 0.4}, "mean_basin_volumes_Å3": {"Pt": 23.0, "Au": 24.9, "In": 20.1, "Bi": 27.7}}, "structure": {"cell": {"a": 13.316, "b": 4.298, "c": 6.861, "beta": 120.94}, "sites": [["Pt", "2a", 0, 0, 0], ["Au", "4i", 0.2493, 0, 0.2563], ["In", "4i", 0.386, 0, 0.7235], ["Bi", "4i", 0.1109, 0, 0.7496]], "relaxed_in": "r²SCAN+rVV10", "starting_structure": "a calculated one from the Alexandria database"}, "ground_state": {"method": "r²SCAN+rVV10", "program": "our DFT code", "energy_above_hull_meV_per_atom": 38, "magnetic_order": "none"}, "notes_on_the_results": {"notes": ["The remaining notes are on the crystal's structure and ground state.", "The crystal's relaxation began in space group P-1 with 7 atoms in the primitive cell, and ended within 0.03 Å of the higher symmetry of space group C2/m."]}, "run_times": {"this_property": ["Our DFT code, r²SCAN+rVV10 single point with Bader charges (7 atoms, 560 k-points): 21 s on 16 vCPUs (AMD EPYC)."]}}